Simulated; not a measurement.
{"formula": "SrPtSi", "space_group": "P2_13", "property": "Seebeck coefficient against doping and temperature", "of": {"carriers": "electrons"}, "method": {"name": "Boltzmann equation at a constant relaxation time, on r²SCAN's bands with spin–orbit coupling", "program": "The DFT code and BoltzTraP2 26.3.1", "known_error": "In our tests on six undoped semimetals at 300 K, it had the wrong sign in four, and missed the measured coefficients by 9 to 177 μV/K. In later tests with the DFT code on ScAs and WSi₂, whose bands overlap by over 1 eV, it had the right signs, and missed their small coefficients by up to 7 μV/K. Our only test on a doped crystal whose bands overlap by over 0.1 eV in r²SCAN was Cu₃SbSe₄, which is really a semiconductor, and there it missed measured coefficients by up to 340 μV/K."}, "notes": ["Each mass is that of one parabolic band with as many electrons and the same conductivity or Seebeck coefficient. Those are of the electrons alone, and count the undoped crystal's own among them.", "While one sign of carrier conducts, the coefficient depends on how the relaxation time changes with energy, and not on its length. The second set of values has scattering in proportion to the density of states, which in doped crystals missed measurements by more, nearly always falling short, and sometimes had the wrong sign. Among undoped semimetals it had the measured sign in CoSi, NbP, NbAs, TaAs and ScAs, but on r²SCAN's bands not in Fe₂VAl.", "Doping only moves the Fermi level in the static crystal's bands, which is crude at 10²¹ per cm³. Phonon drag and polarons are left out, and whether the crystal can be so doped or so heated isn't calculated."], "caution": "Some of these results are doubtful; see the notes after them.", "values": {"net_doping_per_cm3": [1e+18, 1e+19, 1e+20, 1e+21], "seebeck_coefficient_microvolt_per_K": {"300 K": [7, 7, 7, 6], "600 K": [14, 14, 14, 12], "900 K": [20, 20, 20, 19]}, "seebeck_coefficient_with_scattering_by_density_of_states_microvolt_per_K": {"300 K": [-1, -1, 0, 3], "600 K": [-1, 0, 0, 7], "900 K": [0, 0, 1, 11]}, "conductivity_over_relaxation_time_1e18_per_ohm_m_s": {"300 K": [140, 140, 140, 120], "600 K": [140, 140, 140, 120], "900 K": [140, 140, 140, 120]}, "undoped_seebeck_coefficient_microvolt_per_K": {"300 K": 7, "600 K": 14, "900 K": 20}, "undoped_seebeck_coefficient_with_scattering_by_density_of_states_microvolt_per_K": {"300 K": -1, "600 K": -1, "900 K": 0}, "undoped_conductivity_over_relaxation_time_1e18_per_ohm_m_s": {"300 K": 140, "600 K": 140, "900 K": 140}, "undoped_carriers_of_each_sign_per_cm3": {"300 K": 1.2e+21, "600 K": 1.2e+21, "900 K": 1.2e+21}, "fermi_level_above_the_conduction_band_bottom_eV": {"300 K": [0.43, 0.43, 0.44, 0.57], "600 K": [0.43, 0.43, 0.45, 0.57], "900 K": [0.44, 0.44, 0.45, 0.57]}, "conductivity_mass_in_electron_masses": {"300 K": [0.62, 0.62, 0.62, 0.68], "600 K": [0.63, 0.63, 0.64, 0.7], "900 K": [0.65, 0.65, 0.66, 0.73]}, "seebeck_mass_in_electron_masses": {"300 K": [0.57, 0.57, 0.56, 0.5], "600 K": [0.57, 0.57, 0.56, 0.49], "900 K": [0.57, 0.57, 0.56, 0.48]}, "overlap_of_these_bands_eV": 1.19}, "structure": {"cell": {"a": 6.51}, "sites": [["Sr", "4a", 0.1184, 0.1184, 0.1184], ["Pt", "4a", 0.8385, 0.8385, 0.8385], ["Si", "4a", 0.409, 0.409, 0.409]], "relaxed_in": "r²SCAN", "starting_structure": "a calculated one from the Materials Project"}, "ground_state": {"method": "r²SCAN", "program": "dft", "energy_above_hull_meV_per_atom": 0, "magnetic_order": "none"}, "notes_on_the_results": {"notes": ["The undoped crystal's own electrons and holes change the coefficient by 10 μV/K or more up to 10²¹ per cm³ at 300 K, up to 10²¹ at 600 K and up to 10²¹ at 900 K, and the second set's often at heavier doping and lower temperature too. Those values, of which some even have their sign reversed, hang on the overlap, and on giving electrons and holes the same relaxation time. HSE06 gives these bands no gap.", "The bands have an overlap of 1.19 eV, against an overlap of 1.03 eV without spin–orbit coupling. A narrow gap or an overlap can change much with the method, and these results with it.", "Within 0.3 eV of their bottom, the conduction bands have minima at a point near k = (0.12, 0.12, 0) (12 valleys, with one spin). Here k is in the reciprocal axes of the conventional cell. Valleys with a barrier of under 15 meV between them count as one. Where the coupling parts the spins, a valley that is named for a point may lie beside it.", "BoltzTraP2 interpolated the bands from 573 k-points that symmetry leaves distinct, and misses further points in and around the overlap by about 4 meV.", "If the real crystal has a gap, even HSE06 may leave it too narrow or closed, since the structure was relaxed without one, which can move the bonds that set it.", "The undoped values hang on the overlap, and the coefficient above all on the assumption that electrons and holes have the same relaxation time. At 300 and 600 K the two sets disagree even in its sign, so the bands alone don't settle it.", "No doping that was calculated gives the coefficient the carriers' own sign, so they have no power factor."]}, "run_times": {"this_property": ["r²SCAN+SOC single point with band energies, 4 runs (12 atoms, 250 k-points): from 27 s (bands at 15 k-points) to 2.5 min (bands at 250 k-points) on 16 vCPUs (AMD EPYC), summing to 6.3 min.", "BoltzTraP2, band interpolation and Boltzmann transport (12 atoms, 22 bands, 573 irreducible k-points): 11 s on 4 vCPUs (Intel Xeon).", "BoltzTraP2, band interpolation and search for valleys (12 atoms, 22 bands, 573 irreducible k-points): 8 s on 4 vCPUs (Intel Xeon).", "Together these used 1.7 vCPU-hours."]}}